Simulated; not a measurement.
{"formula": "VNiRhIr", "space_group": "Pmmm", "property": "magnetocrystalline anisotropy and orbital moments", "method": {"name": "r²SCAN with spin–orbit coupling, in the projected form, by second variation, summed by tetrahedra", "program": "dft", "known_error": "On 20 ferromagnetic metals in our tests, given their measured structures and orders, it had the measured easy direction for 16 and the anisotropy constant within a factor of two for 10, but another order can reverse its sign. r²SCAN has no unique form for spins that can tilt. On 60 random magnets with small cells, in the DFT code but with smearing, older PAW data and coarser k-meshes, the spin–orbit part in its multicollinear form, which we trust less, differed from the projected form's by a median of 21%, and had the other sign for 6. In the projected form, second variation came within 10% of self-consistent runs for 56 of the 58 of those that had both."}, "notes": ["In the calculated order, spins are opposed in all of the Rh–V pairs at 2.61 Å and in all of the Ni–V pairs at 2.69 Å. The real crystal's pattern can be another.", "The anisotropy is for 0 K, and includes the dipolar energy. We haven't tested the orbital moments against measurements."], "caution": "Some of these results are doubtful; see the notes after them.", "structure": {"cell": {"a": 3.557, "b": 3.787, "c": 3.808}, "sites": [["V", "1a", 0, 0, 0], ["Ni", "1g", 0, 0.5, 0.5], ["Rh", "1d", 0.5, 0, 0.5], ["Ir", "1f", 0.5, 0.5, 0]], "relaxed_in": "r²SCAN", "starting_structure": "a calculated one from the Alexandria database"}, "values": {"anisotropy_constant_MJ_per_m3": 0.21, "anisotropy_energy_meV_per_magnetic_atom": 0.022, "easy_axis": "c", "hard_axis": "b", "direction_is_clear_of_the_k_point_error": false, "spin_magnetisation_T": 0.14, "orbital_moments_μB": {"spins along c": {"V": -0.016, "Ni": 0.029, "Rh": 0.029, "Ir": 0.045}, "spins along a": {"V": -0.004, "Ni": 0.028, "Rh": 0.03, "Ir": 0.035}}}, "ground_state": {"method": "r²SCAN", "program": "dft", "energy_above_hull_meV_per_atom": 19, "magnetic_order": "ferrimagnetic"}, "notes_on_the_results": {"notes": ["Spin–orbit coupling is added to the collinear state by second variation. In r²SCAN the spin moments within atomic spheres are V −0.46, Ni 0.57, Rh 0.34, Ir 0.28 μB. The magnetic atoms are taken to be those of V, Ni and Rh.", "The easiest direction comes out as c. Spins along a cost 0.0225 meV per magnetic atom more, and along b, the hardest, 0.1135. The barrier between the first two is K = 0.211 MJ/m³, to within about 0.118 from the k-points and how they are summed. K is too near its error, so which direction is easier isn't settled.", "In meV per magnetic atom, the energy along a less that along c is made of +0.0184 from spin–orbit coupling in second variation with smearing, +0.0052 from removing the smearing and −0.0011 from the dipolar fields between the atoms (without a sample's shape). Half the change in each element's spin–orbit energy is V +0.0018, Ni −0.0043, Rh −0.0420, Ir +0.0853. That splits what two elements cause together equally between them, and would add up to the first part if second order were exact. Here the shares add up to +0.0408, which is far from it, so they are at best a rough guide to which element causes the anisotropy.", "Orbital moments are means over a site's atoms, projected on orthogonalised (Löwdin) atomic orbitals, in second variation, and positive where parallel to the atom's spin.", "The anisotropy field 2|K|/M would be 3.74 T and the hardness 3.64, but no field, magnetic hardness or energy product is given as a value, since K's sign isn't settled.", "The elements' parts nearly cancel, so second variation may be far off a self-consistent result.", "The dipolar part is summed over the spin density of the run without spin–orbit coupling. It leaves out each atom's field on itself, taking an atom to be all the points that lie nearest to it.", "In its projected form, r²SCAN sees the spin density only along the direction that is being tested, so a tilt of the spins away from that direction has no exchange field.", "The finest k-mesh has 18,522 points. The directions' energies are summed on it by tetrahedra, which have no smearing but converge more slowly with the k-mesh. The density, the spin and orbital moments and the elements' shares have a Gaussian smearing of 0.1 eV. The PAW data and the cutoff, of 627 eV, are the defaults of the DFT code.", "The remaining notes are on the crystal's structure and ground state.", "DFT often gives a metal weak moments that the real one lacks, so this one's may not be real."]}, "run_times": {"this_property": ["r²SCAN single point (4 atoms, 686 k-points, spin-polarised): 21 s on 4 vCPUs (Intel Xeon).", "NumPy and SciPy, dipolar sum over the spin density: 1 s on 4 vCPUs (Intel Xeon).", "r²SCAN single point with force-theorem magnetic anisotropy, continued from the converged state, 2 runs (4 atoms, 686 k-points, spin-polarised): 2.8 min (5,488-point k-mesh for the non-self-consistent bands) and 5.2 min (18,522-point k-mesh for the non-self-consistent bands) on 4 vCPUs (Intel Xeon).", "Together these used 33 vCPU-minutes."]}}